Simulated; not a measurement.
{"formula": "GdFeON", "space_group": "Pca2_1", "property": "magnetic ground state among collinear orders", "method": {"name": "r²SCAN", "program": "dft", "known_error": "On insulators without a U in our tests, it told rightly whether a magnet has a net moment or is an antiferromagnet in 124 of 135, missed measured ordered moments by 0.4 μB on average, and gave an order to 9 of 22 that really have none. Its competing phases and elements may have used any of our builds. Put on one zero, their energies agreed within 0.13 meV per atom in nine of ten, but about one magnetic run in fifty ended in another state."}, "notes": ["The moments are spins alone, and a site's is that within a sphere whose radius is about 0.4 of its atom's shortest bond."], "caution": "Some of these results are doubtful; see the notes after them.", "values": {"magnetic_order": "antiferromagnetic", "kind_of_order_is_decided_in_this_method": false, "net_moment_μB_per_formula_unit": 0.0, "site_moments_μB": {"Gd": [6.83, -6.83], "Fe": [2.77, -2.77], "N": [0.06, -0.06]}, "list_of_orders": [{"order": "the ground state's order (spins opposed in all of the Fe–Fe pairs at 2.86 Å, all of the Gd–Gd pairs at 3.55 Å, all at 3.60 Å and none of the Fe–Gd pairs at 3.16 Å)", "energy_meV_per_magnetic_atom": -232}, {"order": "spins opposed in all of the Fe–Fe pairs at 2.86 Å, half of the Gd–Gd pairs at 3.55 Å, half at 3.60 Å and 1/4 of the Fe–Gd pairs at 3.16 Å", "energy_meV_per_magnetic_atom": -230}, {"order": "spins opposed in all of the Fe–Fe pairs at 2.86 Å, none of the Gd–Gd pairs at 3.55 Å, all at 3.60 Å and half of the Fe–Gd pairs at 3.16 Å", "energy_meV_per_magnetic_atom": -229}, {"order": "Fe opposed to Gd (spins opposed in none of the Fe–Fe pairs at 2.86 Å, none of the Gd–Gd pairs at 3.55 Å, none at 3.60 Å and all of the Fe–Gd pairs at 3.16 Å)", "energy_meV_per_magnetic_atom": -16.9}, {"order": "parallel spins", "energy_meV_per_magnetic_atom": 0}]}, "structure": {"cell": {"a": 5.567, "b": 7.725, "c": 5.453}, "sites": [["Gd", "4a", 0.0239, 0.1467, 0], ["Fe", "4a", 0.0993, 0.468, 0.3835], ["O", "4a", 0.2503, 0.9815, 0.7559], ["N", "4a", 0.1196, 0.3871, 0.718]], "relaxed_in": "r²SCAN", "starting_structure": "a calculated one from the Open Quantum Materials Database"}, "ground_state": {"method": "r²SCAN", "program": "dft", "energy_above_hull_meV_per_atom": 93}, "notes_on_the_results": {"notes": ["By their coarse meshes of k-points, the list's energies can be several meV off.", "The magnetic order is undecided, since the lowest states are too close to rank with confidence. One of them has a net moment of 3.5 μB per formula unit, and the values are for another. Fe spins are opposed in all of the Fe–Fe pairs at 2.83 Å and in all at 2.98 Å. Gd spins are opposed in all of the Gd–Gd pairs at 3.56 Å and in all at 3.59 Å.", "This is the lowest state found from 57 collinear starts. The list's distances and energies, per Gd or Fe atom, are from rougher runs with fewer k-points, on the structure relaxed from parallel spins. With the two compared states relaxed and with the full k-points, this state lies 247 meV per Gd or Fe atom below parallel spins. The gap depends on the order: in r²SCAN and on the same k-points, another state, with a net moment of 3.5 μB per formula unit, has a gap that is 0.17 eV narrower. The list leaves out further states, from −229 up. In the list, the states at −16.9 and 0 are metals.", "By our own fit to the orders' energies, the couplings compete. So a non-collinear order, which this search leaves out, is likely to be lower.", "Without a U, the gap in r²SCAN of a compound with moments on an open d shell can be several times too narrow."]}}